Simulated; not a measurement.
{"formula": "CaFeCoGe2", "space_group": "I-4m2", "property": "electric field gradients and quadrupole couplings", "method": {"name": "r²SCAN", "program": "dft", "known_error": "In our tests on 74 crystals, none a known magnet or with a U, 83 quadrupole couplings lay typically 10% from the measured ones, but small ones can be far off, and in four salts with nearly degenerate d orbitals Fe's Mössbauer splittings were mostly 1.6 to 3 times too large."}, "notes": ["The gradients are for atoms at rest. Vzz is the tensor's principal value of largest size. A coupling is the size of eQVzz/h, for the isotope's tabulated quadrupole moment Q (Stone, IAEA, INDC(NDS)-0833, 2021).", "The gradients are those of the magnetic state, whose order, uneven filling of the orbitals or slight distortion can give a site a gradient or an asymmetry that the structure's symmetry forbids. Where it makes a site's atoms differ, the largest is given. An NQR line leaves out the hyperfine field of that order, which would split it.", "The remaining notes are on the crystal's structure and ground state.", "r²SCAN puts the magnetic metals Cr, Fe and Co too low in energy beside many of their compounds, so one that has been made can seem unstable, most of all where that element is among its competing phases.", "r²SCAN can give a metal moments that are too large, or that the real one lacks, and can choose the wrong order."], "caution": "Some of these results are doubtful; see the notes after them.", "values": {"sites": {"Ca": {"Vzz_1e21_V_per_m2": -1.32, "asymmetry": 0.0, "isotope": "43Ca", "quadrupole_coupling_size_MHz": 1.31, "highest_NQR_line_MHz": 0.28}, "Fe": {"Vzz_1e21_V_per_m2": -2.54, "asymmetry": 0.0}, "Co": {"Vzz_1e21_V_per_m2": -2.3, "asymmetry": 0.0, "Vzz_axis": "along c", "isotope": "59Co", "quadrupole_coupling_size_MHz": 23.3, "highest_NQR_line_MHz": 5.0}, "Ge": {"Vzz_1e21_V_per_m2": 7.35, "asymmetry": 0.53, "isotope": "73Ge", "quadrupole_coupling_size_MHz": 34.8, "highest_NQR_line_MHz": 5.68}}}, "structure": {"cell": {"a": 3.997, "c": 10.498}, "sites": [["Ca", "2a", 0, 0, 0], ["Fe", "2c", 0, 0.5, 0.25], ["Co", "2d", 0, 0.5, 0.75], ["Ge", "4e", 0, 0, 0.3735]], "relaxed_in": "r²SCAN", "starting_structure": "a calculated one from the Alexandria database"}, "ground_state": {"method": "r²SCAN", "program": "dft", "energy_above_hull_meV_per_atom": 100, "magnetic_order": "antiferromagnetic"}, "notes_on_the_results": {"notes": ["By Löwdin's projections, Co's d orbitals hold 7.90 electrons, and dxy + dx²−y² − (dxz + dyz)/2 − dz² is −0.16, with z along the axis of Vzz. These counts move charge from anions to cations, so they compare only between sites with like neighbours, and to about 0.03 electron. A positive imbalance makes Vzz more positive, but uneven p orbitals, which aren't counted, often outweigh it.", "At Ca, Fe and Ge, a coarser mesh of k-points may change the gradient by up to a quarter, or by 0.04 × 10²¹ V/m² where it is small.", "The remaining notes are on the crystal's structure and ground state.", "Against the structure on which the magnetic orders were first compared, the lowest one's relaxation strains the crystal by up to 2.7% and shifts atoms by up to 0.05 Å."]}, "run_times": {"this_property": ["r²SCAN single point with electric field gradients, 2 runs (10 atoms, spin-polarised): 67 s (1,152 k-points) and 2.1 min (2,420 k-points) on 16 vCPUs (AMD EPYC).", "r²SCAN single point (10 atoms, 576 k-points, spin-polarised): 61 s on 16 vCPUs (AMD EPYC).", "Together these used 68 vCPU-minutes."]}}